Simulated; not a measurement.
{"formula": "NiIr3Si2", "space_group": "P-4m2", "property": "relaxed structure and formation energy", "method": {"name": "r²SCAN", "program": "our DFT code", "known_error": "On alloys and other crystals with few anions or none in our tests, it missed measured formation enthalpies by 0.05 eV per atom and volumes by 1.5% on average. Its competing phases and elements may have used any of our builds. Put on one zero, their energies agreed within 0.13 meV per atom in nine of ten, but about one magnetic run in fifty ended in another state."}, "notes": ["A learned potential took the relaxation's first steps, and DFT finished it. No distortion of lower symmetry was looked for, except any that an order of spins or orbitals brings, so the crystal may be unstable against one.", "The values with spin–orbit coupling rest on a further run, with no atom moved. All the others leave it out. In our tests on six compounds, our DFT code and VASP differed by 0.01 eV per atom on average in the coupling's effect on the formation energy.", "The hull is built from a list of measured and predicted phases of these elements, in the same method. Most of those were relaxed by a learned potential and then loosely by DFT, which in a few left the potential's cell as it was.", "In our tests the cohesive energies of 22 transition metals missed by 0.4 eV per atom on average, and a compound carries its elements' errors in proportion.", "The states at the Fermi level are averaged over about 0.1 eV.", "A label such as Ir1 counts that element's sites, in the structure's order.", "The formation energy is relative to ferromagnetic fcc Ni, fcc Ir and diamond Si.", "Our list of phases has no other structure of this formula, so none was compared."], "structure": {"cell": {"a": 3.913, "c": 5.553}, "sites": [["Ni", "1a", 0, 0, 0], ["Ir", "1b", 0.5, 0.5, 0], ["Ir", "1c", 0.5, 0.5, 0.5], ["Ir", "1d", 0, 0, 0.5], ["Si", "2g", 0, 0.5, 0.248]], "relaxed_in": "r²SCAN", "before_relaxation": {"source": "a calculated one from the Open Quantum Materials Database", "space_group": "P-4m2", "cell": {"a": 3.945, "c": 5.594}, "sites": [["Ni", "1a", 0, 0, 0], ["Ir", "1b", 0.5, 0.5, 0], ["Ir", "1c", 0.5, 0.5, 0.5], ["Ir", "1d", 0, 0, 0.5], ["Si", "2g", 0, 0.5, 0.2489]]}}, "values": {"formation_energy_eV_per_atom": -0.54, "energy_above_hull_meV_per_atom": 34, "cohesive_energy_eV_per_atom": 6.43, "band_gap_eV": 0.0, "states_at_fermi_level_per_eV_per_atom": 0.54, "unenhanced_sommerfeld_coefficient_mJ_per_K2_per_mol_of_atoms": 1.26, "density_g_per_cm3": 13.5, "volume_Å3_per_atom": 14.17, "magnetic_order": "none", "formation_energy_with_spin_orbit_eV_per_atom": -0.52, "band_gap_with_spin_orbit_eV": 0.0, "states_at_fermi_level_with_spin_orbit_per_eV_per_atom": 0.54, "dimensions_of_bonding": 3, "is_polar": false, "nearest_neighbours_Å": {"Ir–Si": 2.39, "Ni–Si": 2.39}, "neighbours": {"Ni": "4 Si at 2.39 Å and 6 Ir (4 at 2.77 and 2 at 2.78 Å)", "Ir1": "4 Si at 2.39 Å, 4 Ni at 2.77 Å and 2 Ir at 2.78 Å", "Ir2": "4 Si at 2.41 Å and 6 Ir (4 at 2.77 and 2 at 2.78 Å)", "Ir3": "4 Si at 2.41 Å, 4 Ir at 2.77 Å and 2 Ni at 2.78 Å", "Si": "2 Ni at 2.39 Å and 6 Ir (2 at 2.39 and 4 at 2.41 Å)"}, "shortest_distances_of_other_pairs_Å": {"Si–Si": 3.9, "Ni–Ni": 3.91}, "lowest_mixture_of_other_formulas": [{"formula": "NiIrSi", "space_group": "F-43m", "share_of_atoms": 0.5, "formation_energy_eV_per_atom": -0.581, "structure_is_from": "OQMD"}, {"formula": "Ir3Si2", "space_group": "P-3m1", "share_of_atoms": 0.417, "formation_energy_eV_per_atom": -0.68, "structure_is_by_analogy": true}, {"formula": "Ir", "share_of_atoms": 0.083}], "energy_above_that_mixture_meV_per_atom": 34}, "notes_on_the_results": {"notes": ["The relaxed crystal is itself among the listed phases, one from OQMD.", "No lower state came from starting with parallel or opposed spins."]}, "run_times": {"relaxation_and_ground_state": ["The learned potential PET-OMat, first guess at the structure, which DFT may not use (6 atoms): 9 s on 4 vCPUs (AMD EPYC).", "Our DFT code, r²SCAN single point, 13 runs: from 7 s (6 atoms, 96 k-points, spin-polarised) to 34 s (12 atoms, 250 k-points, spin-polarised, light settings) on 4 vCPUs (AMD EPYC), summing to 2.9 min.", "Our DFT code, r²SCAN single point (12 atoms, 256 k-points, spin-polarised, light settings): 14 s on 16 vCPUs (AMD EPYC).", "Our DFT code, r²SCAN relaxation (6 atoms, 490 k-points, 5 steps): 18 s on 4 vCPUs (AMD EPYC).", "Our DFT code, r²SCAN relaxation (6 atoms, 972 k-points, 4 steps): 8 s on 16 vCPUs (AMD EPYC).", "Our DFT code, r²SCAN single point with band energies (6 atoms, 490 k-points, bands at 224 k-points): 14 s on 4 vCPUs (AMD EPYC).", "Our DFT code, r²SCAN single point with density of states (6 atoms, 216 k-points, 1,728-point k-mesh for the density of states): 16 s on 4 vCPUs (AMD EPYC).", "Our DFT code, r²SCAN+SOC single point with density of states (6 atoms, 216 k-points, 1,728-point k-mesh for the density of states): 12 s on 16 vCPUs (AMD EPYC).", "Together these used 25 vCPU-minutes."]}}